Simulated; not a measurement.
{"formula": "YNiRuGa2", "space_group": "I-4m2", "property": "plasma frequency and Fermi velocity", "method": {"name": "r²SCAN", "program": "The DFT code and BoltzTraP2 26.3.1", "known_error": "In our tests on 28 metals, its plasma frequencies missed the measured ones by 13% in the median and were mostly too high, most of all in the magnets Fe and FeSn, at 1.7 and 2.6 times the measured."}, "notes": ["BoltzTraP2 interpolated the bands from 264 irreducible k-points. The sums over the Fermi surface are at 300 K, without spin–orbit coupling. The plasma frequency is Drude's, unscreened. All electrons are taken to have one mean free path λ, which isn't calculated. Correlations that make electrons heavier are left out."], "structure": {"cell": {"a": 4.128, "c": 9.959}, "sites": [["Y", "2a", 0, 0, 0], ["Ni", "2c", 0, 0.5, 0.25], ["Ru", "2d", 0, 0.5, 0.75], ["Ga", "4e", 0, 0, 0.3726]], "relaxed_in": "r²SCAN", "starting_structure": "a calculated one from the Alexandria database"}, "values": {"plasma_frequency_eV": 4.08, "rms_fermi_velocity_1e5_m_per_s": 4.6, "resistivity_times_mean_free_path_1e-16_ohm_m2": 14.2, "lowest_plasma_frequency_eV": 3.8, "highest_plasma_frequency_eV": 4.59, "resistivity_times_mean_free_path_along_best_axis_1e-16_ohm_m2": 11.4, "resistivity_times_mean_free_path_along_worst_axis_1e-16_ohm_m2": 16.2}, "ground_state": {"method": "r²SCAN", "program": "dft", "energy_above_hull_meV_per_atom": 23, "magnetic_order": "none"}, "notes_on_the_results": {"notes": ["The plasma frequency is 3.80 eV in the ab plane and 4.59 along c, with a root mean square of 4.08. On their own k-mesh, these sums have 0.51 states per eV and atom at the Fermi level.", "The resistivity times λ is 16.2 × 10⁻¹⁶ Ω m² in the ab plane and 11.4 along c, with a harmonic mean of 14.2."]}, "run_times": {"this_property": ["r²SCAN single point with band energies, 3 runs (5 atoms, 512 k-points): from 13 s (bands at 89 k-points) to 32 s (bands at 320 k-points) on 4 vCPUs (AMD EPYC), summing to 68 s.", "BoltzTraP2, band interpolation and Boltzmann transport, 2 runs (5 atoms, 5 bands): 5 s (89 irreducible k-points) and 5 s (264 irreducible k-points) on 4 vCPUs (AMD EPYC).", "Together these used 5.2 vCPU-minutes."]}}